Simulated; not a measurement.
{"formula": "MgAu3Zn2", "space_group": "Cmmm", "property": "relaxed structure and formation energy", "method": {"name": "r²SCAN", "program": "dft", "known_error": "On alloys and other crystals with few anions or none in our tests, it missed measured formation enthalpies by 0.05 eV per atom and volumes by 1.5% on average. Its competing phases and elements may have used any of our builds. Put on one zero, their energies agreed within 0.13 meV per atom in nine of ten, but about one magnetic run in fifty ended in another state."}, "notes": ["A learned potential took the relaxation's first steps, and DFT finished it. No distortion of lower symmetry was looked for, except any that an order of spins or orbitals brings, so the crystal may be unstable against one.", "The values with spin–orbit coupling rest on a further run, with no atom moved. All the others leave it out.", "The hull is built from a list of measured and predicted phases of these elements, in the same method. Most of those were relaxed by a learned potential and then loosely by DFT, which in a few left the potential's cell as it was.", "In our tests the cohesive energies of 22 transition metals missed by 0.4 eV per atom on average, and a compound carries its elements' errors in proportion.", "The states at the Fermi level are averaged over about 0.1 eV.", "A label such as Au1 counts that element's sites, in the structure's order.", "The formation energy is relative to hcp Mg, fcc Au and hcp Zn.", "Our list of phases has no other structure of this formula, so none was compared."], "structure": {"cell": {"a": 4.532, "b": 13.562, "c": 6.322}, "sites": [["Mg", "4i", 0, 0.1665, 0], ["Au", "4k", 0, 0, 0.2615], ["Au", "8n", 0, 0.3385, 0.2556], ["Zn", "2b", 0.5, 0, 0], ["Zn", "2c", 0.5, 0, 0.5], ["Zn", "4j", 0, 0.173, 0.5]], "relaxed_in": "r²SCAN", "before_relaxation": {"source": "a calculated one from the Alexandria database", "space_group": "Cmmm", "cell": {"a": 4.552, "b": 13.61, "c": 6.49}, "sites": [["Mg", "4i", 0, 0.1659, 0], ["Au", "4k", 0, 0, 0.259], ["Au", "8n", 0, 0.337, 0.2542], ["Zn", "2b", 0.5, 0, 0], ["Zn", "2c", 0.5, 0, 0.5], ["Zn", "4j", 0, 0.1715, 0.5]]}}, "values": {"formation_energy_eV_per_atom": -0.357, "energy_above_hull_meV_per_atom": 8, "cohesive_energy_eV_per_atom": 2.84, "band_gap_eV": 0.0, "states_at_fermi_level_per_eV_per_atom": 0.23, "unenhanced_sommerfeld_coefficient_mJ_per_K2_per_mol_of_atoms": 0.54, "density_g_per_cm3": 12.75, "volume_Å3_per_atom": 16.19, "magnetic_order": "none", "formation_energy_with_spin_orbit_eV_per_atom": -0.363, "band_gap_with_spin_orbit_eV": 0.0, "states_at_fermi_level_with_spin_orbit_per_eV_per_atom": 0.23, "dimensions_of_bonding": 3, "is_polar": false, "nearest_neighbours_Å": {"Au–Zn": 2.68, "Mg–Au": 2.78}, "neighbours": {"Mg": "8 Au (4 at 2.78, 2 at 2.80 and 2 at 2.84 Å), 4 Zn (2 at 3.16 and 2 at 3.20 Å) and 2 Mg at 3.20 Å", "Au1": "6 Zn (2 at 2.72, 2 at 2.79 and 2 at 2.80 Å), 2 Mg at 2.80 Å and 5 Au (1 at 3.02 and 4 at 3.15 Å)", "Au2": "5 Zn (1 at 2.68, 2 at 2.72 and 2 at 2.75 Å), 3 Mg (2 at 2.78 and 1 at 2.84 Å) and 6 Au at 3.09 to 3.30 Å", "Zn1": "8 Au (4 at 2.72 and 4 at 2.80 Å), 2 Zn at 3.16 Å and 4 Mg at 3.20 Å", "Zn2": "8 Au (4 at 2.68 and 4 at 2.72 Å) and 2 Zn at 3.16 Å", "Zn3": "8 Au (2 at 2.72, 4 at 2.75 and 2 at 2.79 Å), 2 Zn at 3.08 Å and 2 Mg at 3.16 Å"}, "lowest_mixture_of_other_formulas": [{"formula": "MgAu2Zn", "space_group": "P6_3/mmc", "share_of_atoms": 0.667, "formation_energy_eV_per_atom": -0.431, "structure_is_from": "OQMD"}, {"formula": "AuZn", "space_group": "P2_13", "share_of_atoms": 0.333, "formation_energy_eV_per_atom": -0.232, "structure_is_by_analogy": true}], "energy_above_that_mixture_meV_per_atom": 8}, "notes_on_the_results": {"notes": ["The AuZn in the mixture lies 10 meV per atom below a measured form, which is in space group Pm-3m (COD 1510322).", "The relaxed crystal is itself among the listed phases, one from Alexandria.", "No lower state came from starting with parallel spins."]}, "run_times": {"relaxation_and_ground_state": ["The learned potential PET-MAD, first guess at the structure, which DFT may not use (12 atoms): 11 s on 4 vCPUs (Intel Xeon).", "r²SCAN single point, 4 runs (12 atoms): from 17 s (162 k-points, light settings) to 37 s (162 k-points, spin-polarised, light settings) on 4 vCPUs (Intel Xeon), summing to 1.8 min.", "r²SCAN single point (12 atoms, 480 k-points): 21 s on 16 vCPUs (Intel Xeon).", "r²SCAN relaxation (12 atoms, 192 k-points, 13 steps): 16 s on 16 vCPUs (AMD EPYC).", "r²SCAN single point with band energies (12 atoms, 216 k-points, bands at 214 k-points): 25 s on 16 vCPUs (Intel Xeon).", "r²SCAN single point with density of states (12 atoms, 135 k-points, 1,080-point k-mesh for the density of states): 13 s on 16 vCPUs (Intel Xeon).", "r²SCAN+SOC single point with density of states (12 atoms, 135 k-points, 1,080-point k-mesh for the density of states): 36 s on 16 vCPUs (AMD EPYC).", "Together these used 38 vCPU-minutes."]}}